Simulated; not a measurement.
{"formula": "SrWO4", "space_group": "I4_1/a", "property": "band gap", "method": {"name": "HSE06, without phonons or spin–orbit coupling, but for the values that name the coupling", "program": "dft", "known_error": "In our tests on 35 oxides of early transition metals to which it gave over 4 eV, HSE06's gap was always wider than the measured one, mostly an edge of absorption, by 1.0 eV on average."}, "notes": ["The change that spin–orbit coupling makes to the gap is from HSE06 made self-consistent with it."], "structure": {"origin_choice": 2, "cell": {"a": 5.431, "c": 11.936}, "sites": [["Sr", "4a", 0, 0.25, 0.125], ["W", "4b", 0, 0.25, 0.625], ["O", "16f", 0.1411, 0.015, 0.7076]], "relaxed_in": "r²SCAN", "starting_structure": "a calculated one from the Materials Project"}, "values": {"band_gap_eV": 6.07, "gap_type": "direct", "valence_top_at": "Γ", "conduction_bottom_at": "Γ", "least_direct_gap_eV": 6.07, "band_gap_with_spin_orbit_eV": 6.03, "least_direct_gap_with_spin_orbit_eV": 6.03}, "ground_state": {"method": "r²SCAN", "program": "dft", "energy_above_hull_meV_per_atom": 0, "band_gap_eV": 4.97, "band_gap_with_spin_orbit_eV": 4.92, "magnetic_order": "none"}, "run_times": {"this_property": ["HSE06 single point with band energies (12 atoms, 32 k-points, bands at 1 k-point): 13 s on 16 vCPUs (AMD EPYC).", "HSE06 single point (12 atoms, 3×3×3 k-mesh): 7 s on 16 vCPUs (AMD EPYC).", "HSE06+SOC single point (12 atoms, 3×3×3 k-mesh): 49 s on 16 vCPUs (Intel Xeon).", "Together these used 18 vCPU-minutes."]}}